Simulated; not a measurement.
{"formula": "SrAgAsO4", "space_group": "Imma", "property": "relaxed structure and formation energy", "method": {"name": "r²SCAN", "program": "dft", "known_error": "On oxides and halides in our tests, it missed measured formation enthalpies by 0.07 eV per atom and volumes by 1% on average. Its competing phases and elements may have used any of our builds. Put on one zero, their energies agreed within 0.13 meV per atom in nine of ten, but about one magnetic run in fifty ended in another state."}, "notes": ["A learned potential took the relaxation's first steps, and DFT finished it. No distortion of lower symmetry was looked for, except any that an order of spins or orbitals brings, so the crystal may be unstable against one.", "The hull is built from a list of measured and predicted phases of these elements, in the same method. Most of those were relaxed by a learned potential and then loosely by DFT, which in a few left the potential's cell as it was.", "In our tests the cohesive energies of 22 transition metals missed by 0.4 eV per atom on average, and a compound carries its elements' errors in proportion.", "A label such as O1 counts that element's sites, in the structure's order.", "Our list of phases has no other structure of this formula, so none was compared.", "r²SCAN puts Cu's and Ag's filled d levels too high, so such a compound's gap is typically 0.8 to 1.5 eV too narrow, and can close."], "values": {"formation_energy_eV_per_atom": -1.758, "energy_above_hull_meV_per_atom": 90, "cohesive_energy_eV_per_atom": 4.46, "band_gap_eV": 2.04, "gap_is_direct": true, "least_direct_gap_eV": 2.04, "density_g_per_cm3": 5.4, "volume_Å3_per_atom": 14.69, "magnetic_order": "none", "dimensions_of_bonding": 3, "is_polar": false, "nearest_neighbours_Å": {"As–O": 1.67, "Ag–O": 2.11, "Sr–O": 2.55}, "neighbours": {"Ag": "6 O (2 at 2.11 and 4 at 2.98 Å, the nearest two 180° apart) and 2 Ag at 3.00 Å", "Sr": "6 O at 2.55 Å [SrO₆ octahedron, angles 77 to 103°]", "As": "4 O (2 at 1.67 and 2 at 1.74 Å) [AsO₄ tetrahedron, angles 108 to 118°]", "O1": "1 As at 1.67 Å, 1 Sr at 2.55 Å and 2 Ag at 2.98 Å", "O2": "1 As at 1.74 Å, 1 Ag at 2.11 Å (As–O–Ag 128°) and 2 Sr at 2.55 Å"}, "shortest_distances_of_other_pairs_Å": {"Ag–Sr": 3.29, "Sr–Sr": 3.98}, "lowest_mixture_of_other_formulas": [{"formula": "Sr3(AsO4)2", "space_group": "R-3m", "share_of_atoms": 0.619, "formation_energy_eV_per_atom": -2.519, "structure_is_from": "the Materials Project"}, {"formula": "Ag3AsO4", "space_group": "C2/c", "share_of_atoms": 0.381, "formation_energy_eV_per_atom": -0.757, "structure_is_by_analogy": true}], "energy_above_that_mixture_meV_per_atom": 90}, "structure": {"cell": {"a": 5.99, "b": 7.963, "c": 8.623}, "sites": [["Ag", "4c", 0.25, 0.25, 0.25], ["Sr", "4a", 0, 0, 0], ["As", "4e", 0, 0.25, 0.6116], ["O", "8h", 0, 0.0706, 0.7119], ["O", "8i", 0.2351, 0.25, 0.494]], "relaxed_in": "r²SCAN", "before_relaxation": {"source": "a calculated one from the Alexandria database", "space_group": "Imma", "cell": {"a": 6.098, "b": 8.134, "c": 8.712}, "sites": [["Ag", "4c", 0.25, 0.25, 0.25], ["Sr", "4a", 0, 0, 0], ["As", "4e", 0, 0.25, 0.6116], ["O", "8h", 0, 0.0711, 0.7125], ["O", "8i", 0.2375, 0.25, 0.4936]]}}, "notes_on_the_results": {"notes": ["Through its 6 O, Ag shares edges with 2 Ag and 4 Sr, and corners with 6 As. Through its 6 O, Sr shares edges with 4 Ag and 2 Sr, and corners with 6 As. Through its 4 O, As shares corners with 6 Ag and 6 Sr.", "The formation energy is relative to fcc Ag, fcc Sr (ferromagnetic in r²SCAN, unlike the real metal; the moments lower that metal by about 8 meV per Sr atom), black As (not its usual form) and O₂ molecules.", "No moments survive from a start with parallel spins.", "The band gap is direct, at Γ."]}, "run_times": {"relaxation_and_ground_state": ["The learned potential PET-MAD, first guess at the structure, which DFT may not use (14 atoms): 20 s on 4 vCPUs (AMD EPYC).", "r²SCAN single point, 2 runs (14 atoms): 13 s (45 k-points, spin-polarised) and 13 s (256 k-points) on 4 vCPUs (AMD EPYC).", "r²SCAN relaxation (14 atoms, 45 k-points, 6 steps): 15 s on 4 vCPUs (AMD EPYC).", "r²SCAN single point with band energies, 2 runs (14 atoms, 45 k-points): 6 s (bands at 10 k-points) and 15 s (bands at 70 k-points) on 4 vCPUs (AMD EPYC).", "Together these used 5.5 vCPU-minutes."]}}